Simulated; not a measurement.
{"formula": "La3AuSnS7", "space_group": "P6_3", "property": "dielectric response", "method": {"name": "r²SCAN perturbation theory, at 0 K", "program": "dft", "known_error": "In our tests against measurements, in r²SCAN, electronic permittivities over 5, in transition metals' compounds, were typically 16% too high (12 crystals), and static ones under 20 in those compounds were 13% off (10, mostly measured at room temperature)."}, "notes": ["The indices and the reflectance, at normal incidence, hold well below the gap and above the vibrations, and the polarisability is by Clausius and Mossotti's relation. A single permittivity is a mean over directions, and the single index and the reflectance follow from the mean electronic permittivity. The principal indices are listed lowest first, and the birefringence is their spread.", "Tensors have x along a and y in the plane of a and b, and a Born tensor is that of the atom at its site's listed position, with a row for each direction of the field. An element's sites are numbered in the structure's order.", "The listed frequencies are harmonic, at Γ and transverse, with each degenerate set given once. Stability away from Γ wasn't calculated.", "The static permittivity is for a cell that keeps its shape, so it leaves out any part from a piezoelectric strain.", "The values leave out spin–orbit coupling.", "The remaining notes are on the crystal's structure and ground state.", "The gap in r²SCAN is typically 20 to 30% too narrow, by our tests."], "caution": "Some of these results are doubtful; see the notes after them.", "values": {"static_permittivity": 16.7, "electronic_permittivity": 7.06, "ionic_permittivity": 9.62, "refractive_index": 2.66, "principal_refractive_indices": [2.632, 2.671, 2.671], "birefringence": 0.039, "reflectance_below_the_gap": 0.205, "electronic_polarisability_Å3_per_formula_unit": 46.0, "static_permittivity_tensor": [[15.7, 0, 0], [0, 15.7, 0], [0, 0, 18.6]], "electronic_permittivity_tensor": [[7.13, 0, 0], [0, 7.13, 0], [0, 0, 6.93]], "born_charges_e": [{"site": "La", "mean": 4.21, "tensor": [[3.59, -0.19, 0.4], [-0.1, 5.14, 0.61], [0.24, -0.01, 3.92]]}, {"site": "Au", "mean": 0.37, "tensor": [[0.43, -0.02, 0], [0.02, 0.43, 0], [0, 0, 0.23]]}, {"site": "Sn", "mean": 3.31, "tensor": [[3.2, 0.13, 0], [-0.13, 3.2, 0], [0, 0, 3.53]]}, {"site": "S1", "mean": -2.28, "tensor": [[-2.13, -0.03, 0], [0.03, -2.13, 0], [0, 0, -2.57]]}, {"site": "S2", "mean": -2.3, "tensor": [[-2.6, 0.24, 0.23], [0.34, -2.47, -0.2], [0.38, -0.12, -1.84]]}, {"site": "S3", "mean": -2.38, "tensor": [[-2.82, -0.09, 0.09], [-0.23, -1.83, -0.18], [0, -0.15, -2.47]]}], "infrared_active_frequencies_cm-1": [42, 53, 64, 74, 90, 110, 115, 150, 152, 165, 177, 178, 182, 198, 201, 221, 263, 284, 290, 340, 340, 386], "permittivity_that_each_adds": [1.16, 0.05, 0.05, 0.02, 0.41, 0.28, 0.18, 0.81, 0.11, 0.71, 0.08, 0.23, 2.63, 0.3, 2.0, 0.24, 0.04, 0.02, 0.02, 0.2, 0.0, 0.08], "other_optical_frequencies_cm-1": [61, 74, 79, 83, 85, 88, 94, 114, 130, 134, 167, 172, 179, 187, 199, 212, 213, 236, 241, 284, 286, 341, 350, 387], "highest_polar_longitudinal_frequency_cm-1": 396}, "structure": {"cell": {"a": 10.453, "c": 6.091}, "sites": [["La", "6c", 0.1312, 0.3579, 0], ["Au", "2a", 0, 0, 0.0366], ["Sn", "2b", "1/3", "2/3", 0.4216], ["S", "2b", "1/3", "2/3", 0.8089], ["S", "6c", 0.0947, 0.5776, 0.2548], ["S", "6c", 0.0996, 0.2656, 0.523]], "relaxed_in": "r²SCAN", "starting_structure": "a guess, made by putting other elements into another crystal's structure, and relaxing or resizing it with learned potentials"}, "ground_state": {"method": "r²SCAN", "program": "dft", "energy_above_hull_meV_per_atom": 0, "magnetic_order": "none"}, "notes_on_the_results": {"notes": ["The k-mesh may be coarse for the vibrations. It wasn't refined further, since a small error in their forces would change the static permittivity by under 4%.", "Of the 9.62 that the ions add to the mean permittivity, 2.63 comes from the vibration at 182 cm⁻¹ (kinetic energy 86% S and 10% La), 2.00 from that at 201 cm⁻¹ (90% S) and 1.16 from that at 42 cm⁻¹ (53% Au and 34% La). The polar vibrations' mean frequency, weighted by what each adds and taken over inverse squares, is 98 cm⁻¹.", "The lowest optical vibration's kinetic energy is 53% Au and 34% La, and the highest one's 81% S and 19% Sn."]}, "run_times": {"this_property": ["r²SCAN DFPT Γ-point phonons, permittivity and Born charges with their ground state (24 atoms, 45 k-points, further k-points of its own for the field's response): 96 s on 16 vCPUs (AMD EPYC)."]}}